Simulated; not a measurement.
{"formula": "ZnPuF5", "space_group": "C2/c", "property": "refractive index and optical absorption", "method": {"name": "r²SCAN by independent particles, moved to HSE06's gap, without excitons, local fields, phonons or spin–orbit coupling", "program": "dft", "known_error": "We have no test on magnets, and in our tests on 54 other crystals with direct gaps over 1.2 eV, it missed the refractive index measured below the gap by 3% on average."}, "notes": ["Spin–orbit coupling, which is left out, splits a partly filled f shell, and may change the gap and this spectrum markedly.", "The onsets share the error of HSE06's gap. We have no test on such magnets, and in our tests on four magnetic dioxides of actinides HSE06 missed the measured gap by 0.3 eV on average.", "Coordinates of k are in the reciprocal axes of the conventional cell.", "The remaining notes are on the crystal's structure and ground state.", "A partly filled 5f shell has several states in r²SCAN, and a calculation can end in one that is up to 0.1 eV per atom above the lowest, with another gap and another ranking of the magnetic orders.", "r²SCAN puts the filled 5f levels of plutonium too high and the empty ones too low, so the real gap may be much wider than r²SCAN's, as it was by 1.5 to 2 eV in our tests of three dioxides.", "With spin–orbit coupling a gap in r²SCAN is usually too narrow, so it needn't be nearer the real one than the gap without.", "r²SCAN can choose the wrong magnetic order, or give one to a crystal that really has none."], "caution": "Some of these results are doubtful; see the notes after them.", "structure": {"cell": {"a": 9.256, "b": 6.695, "c": 7.877, "beta": 115.45}, "sites": [["Zn", "4a", 0, 0, 0], ["Pu", "4e", 0, 0.4485, 0.25], ["F", "4e", 0, 0.09, 0.25], ["F", "8f", 0.0154, 0.3061, 0.9735], ["F", "8f", 0.2333, 0.0283, 0.6229]], "relaxed_in": "r²SCAN", "starting_structure": "a calculated one from the Alexandria database"}, "values": {"refractive_index_at_long_wavelengths": 1.5, "electronic_permittivity": 2.25, "refractive_index_at_589_nm": 1.51, "refractive_index_at_589_nm_by_polarisation": {"along b": 1.5, "at 4° from c": 1.5, "nearly perpendicular to the bc plane": 1.53}, "birefringence_at_long_wavelengths": 0.028, "birefringence_at_589_nm": 0.03, "abbe_number": 75, "onset_of_direct_absorption_at_1_per_μm_eV": 5.27, "onset_above_band_gap_eV": 1.39, "onset_of_direct_absorption_at_10_per_μm_eV": 7.3, "direct_absorption_at_589_nm_per_μm": 0, "efficiency_of_an_ideal_solar_cell_0.5_μm_thick_by_direct_absorption_percent": 0.0}, "ground_state": {"method": "r²SCAN", "program": "dft", "energy_above_hull_meV_per_atom": 97, "magnetic_order": "antiferromagnetic", "kind_of_order_is_decided_in_this_method": false}, "notes_on_the_results": {"notes": ["Every transition is moved up by 2.67 eV, which makes the least direct gap 3.89 eV, as in HSE06. That is also its band gap.", "The transition across r²SCAN's least direct gap, at the zone-boundary point k = (0.5, 0.5, 0), is forbidden or nearly so: its Kane energy 2|p|²/m is under 0.01 eV. No transition at that point up to 3.0 eV higher has a mean Kane energy of 1 eV.", "Direct absorption that is under 1 per μm, but can still matter in a thick piece, begins at the least direct gap of 3.89 eV.", "Some polarisation reaches 1 per μm at 4.91 eV, and each has done so by 6.29 eV. But they don't all reach it at once until 6.67 eV.", "Up to 11 eV, the mean ε₂, smoothed by 0.1 eV, has a peak of 1.4 at 7.4 eV.", "The shift exceeds the gap that it corrects, so the strength of the absorption near the edge is uncertain. Where that absorption is strong, the index is uncertain too, even at long wavelengths. In a magnet one shift for all transitions is crude, and those within an ion's own shell, which colour many such crystals, are missing. With Pu, spin–orbit coupling could lower the edge by anything from almost nothing to about 1.2 eV, and no value from this spectrum is corrected for that. If p, d or f levels of Pu form a band edge, spin–orbit coupling mixes them, which can brighten a weak or forbidden transition, though not one that parity forbids, and can shrink the spread between polarisations. r²SCAN misplaces the f levels of Pu, so the transitions from or to them are unreliable.", "The remaining notes are on the crystal's structure and ground state.", "The ground state's moments on plutonium are the spins alone, without the orbital moments that spin–orbit coupling brings. The real moments on plutonium, and their order, may be quite different, or they may vanish.", "The magnetic order is undecided, since the lowest states are too close to rank with confidence.", "The gap depends on the order: in r²SCAN and on the same k-points, another state, with a net moment of 5.0 μB per formula unit, has a gap that is 0.10 eV narrower."]}, "run_times": {"this_property": ["HSE06 single point with band energies, 2 runs (14 atoms, 36 k-points, bands at 5 k-points, spin-polarised): 4.0 to 5.3 min each on 16 vCPUs (Intel Xeon).", "PBEsol+U single point, 2 runs (14 atoms, 12 k-points, spin-polarised): 11 to 12 s each on 4 vCPUs (AMD EPYC).", "PBEsol+U search for the lowest filling of the orbitals (14 atoms, 12 k-points, spin-polarised, light settings): 33 s on 4 vCPUs (AMD EPYC).", "r²SCAN single point with independent-particle optics, 2 runs (14 atoms, 196 k-points, spin-polarised): 79 s (1 k-point for the optics, 43 empty bands) and 8.4 min (70 empty bands, k·p interpolation between the k-points) on 16 vCPUs (Intel Xeon).", "Together these used 5.1 vCPU-hours."]}}